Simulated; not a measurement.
{"formula": "CrTiO4", "space_group": "P2/c", "property": "magnetocrystalline anisotropy and orbital moments", "method": {"name": "r²SCAN with spin–orbit coupling, by second variation with a local stand-in for r²SCAN's exchange–correlation kernel in the spins' response", "program": "dft", "known_error": "On insulators with first-row d³ or high-spin d⁵ ions in our tests, it missed the measured anisotropy by up to 0.35 meV per magnetic atom."}, "notes": ["The finest k-mesh has 3,168 points, with 75 empty bands and a smearing of 0.1 eV.", "An element's sites are numbered as they come in the structure.", "The remaining notes are on the crystal's structure and ground state.", "r²SCAN+U can choose the wrong magnetic order, or give one to a crystal that really has none."], "caution": "Some of these results are doubtful; see the notes after them.", "values": {"anisotropy_constant_MJ_per_m3": null}, "structure": {"cell": {"a": 4.447, "b": 5.384, "c": 4.93, "beta": 91.93}, "sites": [["Cr", "2e", 0, 0.1534, 0.25], ["Ti", "2f", 0.5, 0.6695, 0.25], ["O", "4g", 0.2252, 0.1177, 0.9196], ["O", "4g", 0.2679, 0.3764, 0.4094]], "relaxed_in": "r²SCAN+U (U = 1 eV on Cr and 1.4 eV on Ti)", "starting_structure": "a calculated one from the Alexandria database"}, "ground_state": {"method": "r²SCAN+U", "program": "dft", "energy_above_hull_meV_per_atom": 67, "magnetic_order": "ferromagnetic"}, "notes_on_the_results": {"notes": ["None of the figures below is given as a value, since r²SCAN loses the gap that the crystal has in its ground state.", "Spin–orbit coupling is added to the collinear state by second variation. In r²SCAN the spin moments within atomic spheres are Cr 1.71, Ti 0.07, O1 −0.03, O2 −0.06 μB. This calculation leaves out the U, so its moments and gap differ from the ground state's. The net spin moment gives μ₀M = 0.40 T.", "The easiest direction comes out as b. Spins along [304] cost 0.0132 meV per magnetic atom more, and along [1 0 −0.60], the hardest, 0.2189. The barrier between the first two is K = 0.036 MJ/m³, to within about 0.006 from the k-points and their smearing.", "Orbital moments within atomic spheres, in second variation, with the spins along b and then along [304], and positive where parallel to the atom's spin: Cr −0.041 and −0.039 μB.", "The remaining notes are on the crystal's structure and ground state.", "Another structure of this formula, one from Alexandria in space group P2_1/c, lies 17 meV per atom below the crystal.", "In our tests on oxides of tetravalent or pentavalent Cr, so narrow a gap in r²SCAN with a U was typically a quarter of HSE06's. So it may be several times too narrow, though the only one that we could set against measurement was too wide."]}, "run_times": {"this_property": ["r²SCAN single point with force-theorem magnetic anisotropy, 3 runs (12 atoms, spin-polarised): from 38 s (128 k-points) to 1.8 min (396 k-points, 3,168-point k-mesh for the non-self-consistent bands) on 16 vCPUs, summing to 3.2 min.", "pymatgen, Ewald sums of magnetic dipoles: 1 s on 4 vCPUs (AMD EPYC).", "Together these used 52 vCPU-minutes."]}}